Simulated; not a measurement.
{"material": "amorphous In₀.₈Si₀.₂O₁.₆ on GaN", "family": "amorphous insulators on GaN and silicon carbide", "design": {"channel": "GaN", "host": "In", "guest": "Si", "share": 0.2, "nitrogen": 0}, "what": "band alignment of amorphous In₀.₈Si₀.₂O₁.₆ on GaN(0001)", "method": "The line-up is the mean of 10 stacks in r²SCAN, and the insulator's edges are the median of 6 vibrating cells in dielectric-dependent PBE0. All were quenched with the learned potential PET-MAD. The channel's edges are HSE06's, with spin–orbit coupling. The code is our DFT code, but for the channel's lattice and spin–orbit shift and the permittivity, which are VASP's. The interfaces are abrupt, with no interlayer. A stack has a gap if r²SCAN gives it over 0.3 eV at its one k-point. The others are averaged in, and the barriers are unsound if they are the majority. The optical permittivity is from r²SCAN in VASP.", "check_against_measurements": {"summary": "Barriers for holes were compared with 18 photoemission values from three groups, mostly of simple oxides on GaN. A change of insulator within one group's values was 0.63 eV off, against 1.03 eV for predicting no change, but among the metal oxides alone it was hardly better than predicting no change. Barriers for electrons failed the same check (1.6 eV off, no better than no change), and oxynitrides, the interface's own dipole and the other properties are unchecked.", "properties": {"barrier for holes": {"bar": "missed, with an error in a change of 0.63 eV, where 0.5 was allowed and predicting no change gives 1.03", "least_change_taken_as_resolved": "0.65 eV"}}, "failed": {"barrier for electrons": "an error in a change of 1.63 eV, against a bar of 0.50 and 1.60 for predicting no change"}}, "known_limit": "Against 12 measured cases on GaN and SiC, ten of this method's conduction edges were within about 0.8 eV, as often high as low. MgO's was about 3 eV too low, and that of an oxide of Al and Ti 1.5 eV too high. So a change in the barrier for electrons between insulators was no better than predicting none.", "caveats": ["By our own rule, a cell is partly crystallised if its cations' strongest Bragg peak is over half a perfect crystal's. Glassy ones have 0.15 to 0.4 of it, and some lie between.", "The hybrid's gaps of these glasses can miss those of real films by about 2 eV either way. Silica's is 9.9 eV against a measured 8.9 (Afanas'ev and Stesmans, 2000), and MgO's barriers on GaN are 2.3 eV for holes and 0.1 for electrons, against a measured 1.2 and 2.8 (Supardan and colleagues, 2019)."], "percent_of_stacks_with_a_gap": 100.0, "channel_gap_ev": 3.154, "values": {"electron_barrier_ev": -0.957, "hole_barrier_ev": 1.3, "insulator_gap_ev": 3.498, "density_g_cm3": 5.724, "optical_permittivity": 3.761}, "standard_errors_of_sampling": {"electron_barrier_ev": 0.115, "hole_barrier_ev": 0.129, "insulator_gap_ev": 0.082, "density_g_cm3": 0.062, "optical_permittivity": 0.04}, "partly_crystallised_but_counted_with_the_rest": {"stacks": "0 of 10", "cells_of_the_glass": "0 of 6"}, "definitions": "The barrier for holes is the channel's valence edge less the insulator's, and that for electrons is the insulator's conduction edge less the channel's. By our own rule, the glass's valence edge passes over one filled level for every 20 anions, which in oxides usually puts it 0.2 to 0.7 eV under the highest, and with nitrogen can put it further. Its conduction edge passes over up to as many empty levels that are spread over fewer than ten atoms.", "run_times": ["r²SCAN and HSE06 on the channel's crystal in our DFT code (4 atoms): 11 s on 16 vCPUs (Intel Xeon).", "melt, quench and vibrations of the glass with PET-MAD, 6 runs (117 atoms): 1,659 to 2,165 s each on 4 vCPUs (AMD EPYC).", "r²SCAN relaxation of the glass in our DFT code, 6 runs (117 atoms): 215 to 881 s each on 16 vCPUs (AMD EPYC, Intel Xeon).", "levels of the glass in our DFT code, once with HSE06 and twice with dielectric-dependent PBE0, 6 runs (117 atoms): 331 to 595 s each on 16 vCPUs (AMD EPYC, Intel Xeon).", "melt and quench of the insulator on the channel with PET-MAD, 10 runs (294 atoms): 687 to 1,777 s each on 16 vCPUs (AMD EPYC, Intel Xeon).", "r²SCAN relaxation of the stack in our DFT code, 10 runs (384 atoms): 381 to 871 s each on 16 vCPUs (AMD EPYC, Intel Xeon)."]}